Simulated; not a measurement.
{"formula": "ThCo2Sn2", "space_group": "P4/nmm", "property": "altermagnetism and spin splitting", "method": {"name": "r²SCAN", "program": "dft", "known_error": "Its classing of a given order agreed with a second analysis for all 137 antiferromagnets in our tests, so it is as sure as the calculated order and structure."}, "notes": ["The values leave out spin–orbit coupling.", "The remaining notes are on the crystal's structure and ground state.", "r²SCAN puts the magnetic metals Cr, Fe and Co too low in energy beside many of their compounds, so one that has been made can seem unstable, most of all where that element is among its competing phases.", "r²SCAN can give a metal moments that are too large, or that the real one lacks, and can choose the wrong order."], "caution": "The crystal's structure or ground state is in some doubt; see the notes after the results.", "values": {"is_altermagnet": false, "largest_spin_moment_within_a_sphere_μB": 1.35}, "structure": {"origin_choice": 2, "cell": {"a": 4.42, "c": 10.199}, "sites": [["Th", "2c", 0.25, 0.25, 0.237], ["Co", "2a", 0.75, 0.25, 0], ["Co", "2c", 0.25, 0.25, 0.6311], ["Sn", "2b", 0.75, 0.25, 0.5], ["Sn", "2c", 0.25, 0.25, 0.8744]], "relaxed_in": "r²SCAN", "starting_structure": "a calculated one from the Materials Project"}, "ground_state": {"method": "r²SCAN", "program": "dft", "energy_above_hull_meV_per_atom": 89, "magnetic_order": "antiferromagnetic"}, "notes_on_the_results": {"notes": ["In the calculated order, spins are opposed in half of the Co1–Co1 pairs at 3.13 Å and in half of the Co2–Co2 pairs at 4.11 Å. An element's sites are numbered as they come in the structure. The real crystal's pattern can be another.", "It isn't an altermagnet, since a translation takes one spin's atoms to the other's, which makes the two spins' bands the same at every k-point. None of the orders that were searched is one.", "The remaining notes are on the crystal's structure and ground state.", "Learned potentials relaxed some other structures of this formula and put them higher, and DFT didn't calculate them, so one may still be lower.", "In its magnetic order, a distortion strains the crystal by up to 0.6% and shifts atoms by up to 0.05 Å, which is averaged out in the structure that is given."]}}